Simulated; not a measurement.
{"formula": "Fe2Ni5Cu", "space_group": "I4/mmm", "property": "orbital make-up of the electronic states", "method": {"name": "r²SCAN, with Löwdin's projections of the states", "program": "our DFT code", "known_error": "In our tests on 61 crystals, our DFT code and VASP agreed within 0.05 eV on a centre and 1 point on a share nine times in ten, but another choice of orbitals often changes a share by 10 to 60% of itself, and typically moves a centre by 0.1 eV, or by 0.3 for an early metal's d and 0.7 for a metal's p."}, "notes": ["Our DFT code projects the states on free atoms' orbitals, made orthogonal by Löwdin's method, and our own script averages over energy, so counts and shares are approximate.", "A shell's centre is the mean energy of the middle 80% of its filled states, over all its element's atoms, and its marks are the means around their 10% and 90% points. Its count includes its share of the bonds, so a formally empty shell has one too.", "Energies are from the Fermi level, and states are counted down to −12 eV. A shell may have gaps between its marks, so its centre is a mean and needn't be a level. Weight in a distant band can pull a mark far out, and the centre too.", "Densities of states are of both spins, and are converged to about 5%, except beside narrow peaks and in dips. Those at the Fermi level are averaged over about 0.1 eV, so beside a steep edge they take in its tail.", "The rest of the states lies in shells that aren't named, such as most elements' outer s, or in no orbital, as between the atoms. Most metals' empty p shells aren't projected on, so their neighbours' counts and shares take in part of that weight.", "The remaining notes are on the crystal's structure and ground state.", "r²SCAN puts the magnetic metals Cr, Fe and Co too low in energy beside many of their compounds, so one that has been made can seem unstable, most of all where that element is among its competing phases.", "r²SCAN can give a metal moments that are too large, or that the real one lacks, and can choose the wrong order."], "values": {"filled_shells": {"Fe 3d": {"electrons_per_atom": 6.6, "centre_eV": -3.77, "lower_mark_eV": -5.5, "upper_mark_eV": -1.5}, "Ni 3d": {"electrons_per_atom": 8.8, "centre_eV": -2.37, "lower_mark_eV": -4.4, "upper_mark_eV": -1.0}, "Cu 3d": {"electrons_per_atom": 9.7, "centre_eV": -3.4, "lower_mark_eV": -4.9, "upper_mark_eV": -1.7}}, "states_at_the_fermi_level_per_eV_per_atom": 0.46, "mean_states_per_eV_per_atom_in_ranges_from_the_fermi_level": {"−1.5 to 0 eV": 1.21, "−0.3 to 0 eV": 0.51, "0 to 0.3 eV": 0.49, "0 to 1.5 eV": 0.91}, "shares_at_the_fermi_level_percent": {"Ni 3d": 54, "Fe 3d": 21, "Cu 3d": 4, "the rest": 21}, "states_at_the_fermi_level_per_eV_per_atom_of_its_element": {"Fe 3d": 0.39, "Ni 3d": 0.4, "Cu 3d": 0.16}}, "structure": {"cell": {"a": 5.037, "c": 6.921}, "sites": [["Fe", "4c", 0, 0.5, 0], ["Ni", "2a", 0, 0, 0], ["Ni", "8f", 0.25, 0.25, 0.25], ["Cu", "2b", 0, 0, 0.5]], "relaxed_in": "r²SCAN", "starting_structure": "a calculated one from the Alexandria database"}, "ground_state": {"method": "r²SCAN", "program": "our DFT code", "energy_above_hull_meV_per_atom": 35, "magnetic_order": "ferromagnetic"}, "notes_on_the_results": {"notes": ["Within 1.5 eV of the Fermi level the density of states, per eV and atom and averaged over about 0.1 eV, is highest (3.11) at −1.40 eV. Within 1.5 eV of the Fermi level it is lowest (0.46) at the Fermi level."]}, "run_times": {"this_property": ["Our DFT code, r²SCAN single point with density of states (8 atoms, 10×10×10 k-mesh, 18×18×18 k-mesh for the density of states, spin-polarised): 65 s on 16 vCPUs (AMD EPYC)."]}}